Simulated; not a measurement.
{"formula": "Mg2VBr6", "space_group": "C2/m", "property": "band gap", "method": {"name": "HSE06, without phonons or spin–orbit coupling", "program": "dft", "known_error": "In our tests on 44 magnetic insulators of 3d metals, HSE06 missed the measured gap, mostly an edge of absorption, by 0.7 eV on average, and was usually too wide."}, "notes": ["Whether the gap is direct is judged in the zone of the magnetic cell, which is twice as large as the crystal's primitive cell and folds its bands.", "Excitations within a partly filled d shell can absorb light far below this gap.", "The remaining notes are on the crystal's structure and ground state.", "r²SCAN+U+rVV10 can choose the wrong magnetic order, or give one to a crystal that really has none."], "structure": {"cell": {"a": 16.679, "b": 3.806, "c": 7.66, "beta": 103.52}, "sites": [["Mg", "4i", 0.3336, 0, 0.6671], ["V", "2a", 0, 0, 0], ["Br", "4i", 0.1634, 0, 0.0879], ["Br", "4i", 0.1689, 0, 0.5779], ["Br", "4i", 0.498, 0, 0.7573]], "relaxed_in": "r²SCAN+U+rVV10 (U = 1 eV on V)", "starting_structure": "a calculated one from the Alexandria database"}, "values": {"band_gap_eV": 4.38, "gap_type": "direct", "least_direct_gap_eV": 4.38, "sizes_of_the_largest_moments_within_atomic_spheres_μB": {"V": 2.58}}, "ground_state": {"method": "r²SCAN+U+rVV10", "program": "dft", "energy_above_hull_meV_per_atom": 0, "band_gap_eV": 3.32, "magnetic_order": "antiferromagnetic"}, "run_times": {"this_property": ["HSE06 single point with band energies (18 atoms, 12 k-points, bands at 7 k-points, spin-polarised): 44 s on 16 vCPUs (Intel Xeon)."]}}